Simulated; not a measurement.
{"formula": "Ba2GaBiO", "space_group": "P2_1/m", "property": "phonon spectrum", "method": {"name": "harmonic phonons by finite displacements in r²SCAN+rVV10", "program": "The DFT code for the forces and phonopy 4.13 for the interpolation, with our own scripts for the force constants and sums", "known_error": "In our tests of r²SCAN on insulators without moments, the highest optical frequency at Γ, without any longitudinal shift, was typically 1.3% from the measured one (91 crystals) and the entropy at 298 K 1.2% (62), with nine in ten within about 6 and 4%, but one soft polar mode was 30% too low."}, "notes": ["The force constants are from frozen waves at 8 distinct wavevectors, on a superlattice that is at least 9 Å across.", "The LO–TO splitting is from Born charges and ε∞ found by perturbation theory with r²SCAN.", "The optical frequencies at Γ are without the shift of the longitudinal modes.", "On a superlattice under 10 Å across the displacements may be off by 5% or more, since it has few of the long waves on which they rest.", "The sums over the modes are given whether or not the crystal survives to each temperature, and leave out anharmonicity and thermal expansion.", "An instability between the calculated wavevectors could be missed, as could a weak one to a uniform strain.", "The Debye temperature is that of a Debye spectrum with the same mean frequency, and can lie far from the usual one, which rests on the sound waves.", "The dispersion's lines are in the reciprocal axes of the conventional cell, and run from Γ up to the wave that doubles the primitive cell. A point with * is interpolated, which is least sure for the lowest branches, and can make a real mode imaginary. At ζ = 0 the longitudinal modes have their shift for that direction. On a superlattice under 10 Å across, a low mode with * can be off by half or more, as one was in our test of HfVGe.", "Wavevectors q are in the reciprocal axes of the conventional cell.", "The vibrations are calculated without spin–orbit coupling, which can shift them with such heavy atoms.", "The remaining notes are on the crystal's structure and ground state.", "Without spin–orbit coupling, the gap in r²SCAN+rVV10 of a compound of Pb, Bi or Po can be far wider than the real one, as it is in PbTe and Bi₂Te₃."], "structure": {"cell": {"a": 6.906, "b": 4.588, "c": 10.061, "beta": 104.83}, "sites": [["Ba", "2e", 0.1881, 0.25, 0.4097], ["Ba", "2e", 0.7008, 0.25, 0.9079], ["Ga", "2e", 0.646, 0.25, 0.3264], ["Bi", "2e", 0.1723, 0.25, 0.7903], ["O", "2e", 0.3727, 0.25, 0.2243]], "relaxed_in": "r²SCAN+rVV10", "starting_structure": "a calculated one from the Alexandria database"}, "values": {"has_imaginary_modes": false, "highest_frequency_cm-1": 514, "optical_frequencies_at_gamma_cm-1": [39, 46, 59, 65, 67, 71, 71, 72, 73, 76, 84, 93, 94, 105, 109, 126, 129, 137, 141, 142, 143, 234, 235, 294, 296, 466, 475], "highest_longitudinal_frequency_at_gamma_cm-1": 514, "frequencies_at_zone_boundary_cm-1": {"q = (0, 0, 1/2)": [21, 30, 34, 41, 48, 50, 52, 66, 66, 73, 74, 76, 80, 87, 93, 97, 98, 110, 126, 128, 139, 142, 142, 151, 234, 235, 301, 307, 467, 479], "q = (1/2, 0, 1/2)": [32, 37, 39, 54, 55, 55, 61, 63, 65, 68, 80, 80, 83, 87, 90, 95, 103, 106, 126, 127, 137, 143, 145, 148, 236, 237, 300, 315, 489, 492], "q = (1/2, 0, 0)": [37, 38, 44, 45, 56, 56, 63, 63, 64, 64, 78, 82, 84, 85, 91, 95, 102, 105, 126, 127, 141, 143, 145, 148, 236, 237, 300, 302, 479, 512], "q = (1/2, 1/2, 1/2)": [42, 42, 56, 56, 65, 65, 67, 67, 76, 76, 85, 85, 86, 86, 94, 94, 108, 108, 134, 134, 135, 135, 145, 145, 276, 276, 284, 284, 459, 459], "q = (1/2, 1/2, 0)": [42, 42, 56, 56, 62, 62, 71, 71, 73, 73, 80, 80, 91, 91, 98, 98, 105, 105, 134, 134, 138, 138, 141, 141, 276, 276, 283, 283, 460, 460], "q = (0, 1/2, 0)": [45, 45, 57, 57, 59, 59, 63, 63, 76, 76, 81, 81, 88, 88, 100, 100, 103, 103, 133, 133, 136, 136, 138, 138, 285, 285, 290, 290, 465, 465], "q = (0, 1/2, 1/2)": [55, 55, 56, 56, 57, 57, 62, 62, 72, 72, 80, 80, 88, 88, 99, 99, 107, 107, 132, 132, 135, 135, 138, 138, 285, 285, 292, 292, 464, 464]}, "dispersion_cm-1": {"(ζ, 0, 0)": {"ζ = 0": [0, 0, 0, 39, 46, 59, 66, 67, 71, 72, 73, 73, 76, 84, 93, 103, 105, 111, 126, 129, 140, 142, 143, 151, 234, 235, 296, 300, 466, 511], "ζ = 1/4*": [21, 24, 38, 43, 50, 57, 62, 64, 65, 66, 78, 79, 84, 85, 91, 98, 103, 110, 126, 128, 141, 142, 145, 149, 235, 236, 298, 301, 472, 511], "ζ = 1/2": [37, 38, 44, 45, 56, 56, 63, 63, 64, 64, 78, 82, 84, 85, 91, 95, 102, 105, 126, 127, 141, 143, 145, 148, 236, 237, 300, 302, 479, 512]}, "(0, ζ, 0)": {"ζ = 0": [0, 0, 0, 39, 46, 59, 65, 67, 71, 71, 73, 75, 76, 91, 93, 94, 105, 109, 128, 129, 137, 141, 142, 143, 234, 255, 294, 296, 466, 475], "ζ = 1/4*": [34, 39, 44, 53, 54, 54, 59, 62, 69, 73, 80, 87, 88, 93, 94, 95, 101, 105, 131, 133, 136, 138, 138, 139, 262, 272, 291, 292, 463, 470], "ζ = 1/2": [45, 45, 57, 57, 59, 59, 63, 63, 76, 76, 81, 81, 88, 88, 100, 100, 103, 103, 133, 133, 136, 136, 138, 138, 285, 285, 290, 290, 465, 465]}, "(0, 0, ζ)": {"ζ = 0": [0, 0, 0, 39, 46, 59, 66, 67, 71, 72, 73, 76, 77, 84, 93, 95, 105, 109, 126, 129, 140, 142, 143, 148, 234, 235, 296, 310, 466, 481], "ζ = 1/4*": [12, 19, 26, 36, 47, 52, 65, 67, 68, 73, 74, 74, 79, 86, 93, 96, 102, 110, 126, 129, 139, 141, 142, 150, 234, 235, 298, 309, 466, 480], "ζ = 1/2": [21, 30, 34, 41, 48, 50, 52, 66, 66, 73, 74, 76, 80, 87, 93, 97, 98, 110, 126, 128, 139, 142, 142, 151, 234, 235, 301, 307, 467, 479]}}, "density_of_states": {"bin_width_cm-1": 40, "percent_of_modes": [4, 32, 24, 20, 0, 1, 5, 7, 0, 0, 0, 5, 1]}, "mean_frequency_cm-1": 139, "mean_frequency_by_element_cm-1": {"Ba": 85, "Ga": 140, "Bi": 69, "O": 315}, "debye_temperature_of_the_mean_frequency_K": 266, "widest_gap_cm-1": 140, "branch_groups": [{"branches": 18, "range_cm-1": [0, 112], "kinetic_energy_percent": {"Ba": 59, "Bi": 31}}, {"branches": 6, "range_cm-1": [125, 158], "kinetic_energy_percent": {"Ga": 68, "Ba": 22}}, {"branches": 4, "range_cm-1": [234, 319], "kinetic_energy_percent": {"O": 94}}, {"branches": 2, "range_cm-1": [459, 514], "kinetic_energy_percent": {"O": 84, "Ga": 16}}], "zero_point_energy_meV_per_atom": 25.8, "vibrational_free_energy_meV_per_atom": {"50 K": 24, "100 K": 17, "200 K": -10, "298 K": -48, "600 K": -209, "1000 K": -482}, "vibrational_entropy_J_per_K_mol_atoms": {"50 K": 7.9, "100 K": 18.7, "200 K": 32.9, "298 K": 42.1, "600 K": 59.0, "1000 K": 71.6}, "isochoric_heat_capacity_J_per_K_mol_atoms": {"50 K": 12.2, "100 K": 18.4, "200 K": 22.3, "298 K": 23.6, "600 K": 24.6, "1000 K": 24.8}, "isochoric_specific_heat_at_298_K_J_per_g_K": 0.207, "mean_on_site_force_constant_N_per_m": {"Ba": 68, "Ga": 112, "Bi": 68, "O": 105}, "rms_displacement_along_one_axis_at_298_K_Å": {"Ba": 0.112, "Ga": 0.113, "Bi": 0.108, "O": 0.117}, "rms_displacement_along_one_axis_at_0_K_Å": {"Ba": 0.041, "Ga": 0.047, "Bi": 0.037, "O": 0.065}, "rms_displacement_by_axis_at_298_K_Å": {"Ba": {"a": 0.12, "b": 0.103, "c": 0.112}, "Ga": {"a": 0.12, "b": 0.111, "c": 0.115}, "Bi": {"a": 0.104, "b": 0.106, "c": 0.115}, "O": {"a": 0.112, "b": 0.113, "c": 0.126}}}, "ground_state": {"method": "r²SCAN+rVV10", "program": "dft", "energy_above_hull_meV_per_atom": 68, "magnetic_order": "none"}, "notes_on_the_results": {"notes": ["The zone's boundary is listed only where a wave doubles the cell. The softest mode there has 44% of its kinetic energy on Ba, 38% on Bi and 14% on Ga, and moves the atoms mostly along a."]}, "run_times": {"this_property": ["r²SCAN+rVV10 single point, 83 runs: from 11 s (10 atoms, 192 k-points) to 59 s (20 atoms, 96 k-points) on 16 vCPUs (AMD EPYC), summing to 54 min.", "r²SCAN DFPT permittivity and Born charges with their ground state (10 atoms, 120 k-points, further k-points of its own for the field's response): 1.9 min on 16 vCPUs (AMD EPYC).", "phonopy, phonon spectrum and thermal properties from given force constants (10 atoms): 2 s on 4 vCPUs (AMD EPYC).", "phonopy, phonon density of states from given force constants (10 atoms): 2 s on 4 vCPUs (AMD EPYC).", "phonopy, phonon dispersion from given force constants (10 atoms): 2 s on 4 vCPUs (AMD EPYC).", "Together these used 15 vCPU-hours."]}}